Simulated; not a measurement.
{"formula": "BaSn2VF8", "space_group": "P-1", "property": "phonon spectrum", "method": {"name": "harmonic phonons by finite displacements in r²SCAN+U", "program": "The DFT code for the forces and phonopy 4.13 for the interpolation, with our own scripts for the force constants and sums", "known_error": "In our tests of r²SCAN on magnetic insulators, mostly with a U, the highest optical frequency at Γ, without any longitudinal shift, was typically 1% from the measured one and at worst 35% (17 crystals), and the entropy, which lacks the spins' part, up to 22% too low (4)."}, "notes": ["The force constants are from frozen waves at 8 distinct wavevectors, on a superlattice that is at least 9 Å across.", "The LO–TO splitting is from Born charges and ε∞ found by perturbation theory with PBEsol+U, on the crystal as relaxed in PBEsol+U, with a U of 2.4 eV on V, so the longitudinal modes and the highest frequency are less sure than the rest.", "The optical frequencies at Γ are without the shift of the longitudinal modes.", "On a superlattice under 10 Å across the displacements may be off by 5% or more, since it has few of the long waves on which they rest.", "The sums over the modes are given whether or not the crystal survives to each temperature, and leave out anharmonicity, thermal expansion and the spins' part.", "An instability between the calculated wavevectors could be missed, as could a weak one to a uniform strain.", "The Debye temperature is that of a Debye spectrum with the same mean frequency, and can lie far from the usual one, which rests on the sound waves.", "The dispersion's lines are in the reciprocal axes of the conventional cell, and run from Γ up to the wave that doubles the primitive cell. A point with * is interpolated, which is least sure for the lowest branches, and can make a real mode imaginary. At ζ = 0 the longitudinal modes have their shift for that direction. On a superlattice under 10 Å across, a low mode with * can be off by half or more, as one was in our test of HfVGe.", "Wavevectors q are in the reciprocal axes of the conventional cell.", "The values leave out spin–orbit coupling.", "The remaining notes are on the crystal's structure and ground state.", "In our tests on five chlorides and bromides, the gap in r²SCAN with a U was up to 1.5 eV too narrow. We have tested no fluoride, whose gap may be several eV too narrow.", "r²SCAN+U can choose the wrong magnetic order, or give one to a crystal that really has none."], "caution": "The crystal's structure or ground state is in some doubt; see the notes after the results.", "structure": {"cell": {"a": 4.917, "b": 5.53, "c": 7.271, "alpha": 85.18, "beta": 91.17, "gamma": 84.99}, "sites": [["Ba", "1a", 0, 0, 0], ["Sn", "2i", 0.4878, 0.454, 0.7175], ["V", "1b", 0, 0, 0.5], ["F", "2i", 0.1307, 0.7343, 0.7212], ["F", "2i", 0.1537, 0.2547, 0.6653], ["F", "2i", 0.3159, 0.9301, 0.3205], ["F", "2i", 0.4365, 0.2759, 0.9789]], "relaxed_in": "r²SCAN+U (U = 1 eV on V)", "starting_structure": "a calculated one from the Alexandria database"}, "values": {"has_imaginary_modes": false, "highest_frequency_cm-1": 504, "optical_frequencies_at_gamma_cm-1": [58, 61, 83, 86, 96, 98, 101, 120, 127, 139, 141, 160, 175, 179, 189, 194, 200, 217, 220, 239, 248, 269, 292, 292, 320, 330, 334, 338, 364, 389, 399, 452, 470], "highest_longitudinal_frequency_at_gamma_cm-1": 504, "frequencies_at_zone_boundary_cm-1": {"q = (0, 0, 1/2)": [30, 38, 42, 54, 75, 76, 98, 99, 109, 112, 116, 122, 132, 149, 153, 172, 178, 185, 197, 200, 218, 228, 242, 247, 272, 275, 296, 326, 334, 340, 363, 375, 415, 435, 457, 473], "q = (1/2, 1/2, 1/2)": [38, 61, 68, 74, 84, 86, 100, 108, 115, 122, 134, 137, 140, 160, 169, 174, 183, 186, 196, 207, 217, 225, 233, 241, 266, 268, 310, 318, 331, 344, 366, 370, 401, 423, 444, 480], "q = (1/2, 0, 1/2)": [39, 55, 65, 68, 73, 83, 102, 107, 110, 115, 118, 133, 147, 152, 164, 170, 184, 195, 207, 219, 230, 238, 241, 247, 251, 275, 286, 316, 331, 351, 368, 370, 377, 418, 477, 481], "q = (0, 1/2, 0)": [40, 48, 62, 67, 77, 81, 86, 88, 105, 123, 134, 136, 142, 150, 160, 176, 190, 198, 209, 213, 219, 250, 253, 261, 275, 280, 283, 321, 332, 360, 360, 376, 378, 393, 474, 483], "q = (1/2, 1/2, 0)": [40, 44, 57, 67, 77, 78, 106, 112, 117, 119, 130, 140, 146, 161, 167, 174, 177, 186, 201, 205, 211, 229, 239, 242, 264, 295, 313, 319, 321, 333, 353, 372, 402, 414, 445, 478], "q = (1/2, 0, 0)": [45, 54, 58, 60, 78, 78, 95, 103, 106, 121, 128, 133, 137, 160, 164, 170, 187, 189, 205, 219, 231, 237, 241, 251, 270, 282, 294, 322, 325, 334, 339, 378, 381, 413, 471, 483], "q = (0, 1/2, 1/2)": [52, 57, 66, 69, 78, 88, 93, 107, 112, 114, 122, 133, 141, 159, 160, 176, 186, 198, 198, 217, 221, 232, 244, 258, 269, 285, 286, 325, 330, 354, 358, 362, 393, 417, 475, 477]}, "dispersion_cm-1": {"(ζ, 0, 0)": {"ζ = 0": [0, 0, 0, 60, 69, 83, 86, 96, 98, 109, 120, 128, 139, 141, 160, 175, 182, 194, 196, 211, 220, 239, 248, 254, 269, 292, 294, 322, 330, 336, 347, 364, 399, 422, 470, 483], "ζ = 1/4*": [30, 34, 47, 61, 71, 84, 94, 98, 101, 110, 127, 131, 137, 147, 163, 175, 185, 190, 206, 214, 222, 238, 245, 248, 274, 285, 294, 321, 328, 335, 342, 370, 391, 418, 470, 483], "ζ = 1/2": [45, 54, 58, 60, 78, 78, 95, 103, 106, 121, 128, 133, 137, 160, 164, 170, 187, 189, 205, 219, 231, 237, 241, 251, 270, 282, 294, 322, 325, 334, 339, 378, 381, 413, 471, 483]}, "(0, ζ, 0)": {"ζ = 0": [0, 0, 0, 60, 64, 83, 86, 96, 101, 111, 120, 128, 140, 141, 161, 175, 183, 190, 194, 212, 220, 239, 248, 264, 269, 292, 309, 320, 330, 334, 364, 378, 393, 399, 470, 487], "ζ = 1/4*": [27, 34, 56, 61, 68, 82, 90, 93, 99, 113, 126, 129, 141, 151, 163, 174, 185, 189, 204, 215, 224, 242, 246, 261, 270, 286, 298, 321, 330, 348, 362, 378, 389, 395, 471, 486], "ζ = 1/2": [40, 48, 62, 67, 77, 81, 86, 88, 105, 123, 134, 136, 142, 150, 160, 176, 190, 198, 209, 213, 219, 250, 253, 261, 275, 280, 283, 321, 332, 360, 360, 376, 378, 393, 474, 483]}, "(0, 0, ζ)": {"ζ = 0": [0, 0, 0, 60, 63, 83, 86, 96, 99, 101, 120, 128, 141, 154, 161, 175, 179, 191, 194, 207, 217, 220, 239, 250, 269, 292, 294, 321, 330, 336, 364, 387, 399, 439, 454, 470], "ζ = 1/4*": [19, 20, 45, 54, 64, 79, 90, 99, 102, 108, 119, 124, 136, 153, 157, 176, 177, 188, 197, 202, 217, 225, 240, 249, 269, 283, 295, 326, 330, 337, 364, 380, 409, 437, 456, 471], "ζ = 1/2": [30, 38, 42, 54, 75, 76, 98, 99, 109, 112, 116, 122, 132, 149, 153, 172, 178, 185, 197, 200, 218, 228, 242, 247, 272, 275, 296, 326, 334, 340, 363, 375, 415, 435, 457, 473]}}, "density_of_states": {"bin_width_cm-1": 40, "percent_of_modes": [2, 12, 13, 12, 12, 11, 9, 5, 9, 6, 3, 4, 1]}, "mean_frequency_cm-1": 215, "mean_frequency_by_element_cm-1": {"Ba": 91, "Sn": 128, "V": 247, "F": 248}, "debye_temperature_of_the_mean_frequency_K": 412, "widest_gap_cm-1": 0, "zero_point_energy_meV_per_atom": 39.9, "vibrational_free_energy_meV_per_atom": {"50 K": 39, "100 K": 36, "200 K": 19, "298 K": -8, "600 K": -131, "1000 K": -353}, "vibrational_entropy_J_per_K_mol_atoms": {"50 K": 3.6, "100 K": 10.2, "200 K": 21.8, "298 K": 30.3, "600 K": 46.7, "1000 K": 59.2}, "isochoric_heat_capacity_J_per_K_mol_atoms": {"50 K": 6.2, "100 K": 13.1, "200 K": 20.0, "298 K": 22.4, "600 K": 24.2, "1000 K": 24.7}, "isochoric_specific_heat_at_298_K_J_per_g_K": 0.465, "mean_on_site_force_constant_N_per_m": {"Ba": 87, "Sn": 174, "V": 223, "F": 83}, "rms_displacement_along_one_axis_at_298_K_Å": {"Ba": 0.126, "Sn": 0.112, "V": 0.1, "F": 0.14}, "rms_displacement_along_one_axis_at_0_K_Å": {"Ba": 0.043, "Sn": 0.041, "V": 0.044, "F": 0.07}, "rms_displacement_by_axis_at_298_K_Å": {"Ba": {"a": 0.152, "b": 0.117, "c": 0.103}, "Sn": {"a": 0.115, "b": 0.111, "c": 0.111}, "V": {"a": 0.107, "b": 0.098, "c": 0.094}, "F": {"a": 0.156, "b": 0.13, "c": 0.133}}}, "ground_state": {"method": "r²SCAN+U", "program": "dft", "energy_above_hull_meV_per_atom": 88, "magnetic_order": "ferromagnetic", "kind_of_order_is_decided_in_this_method": false}, "notes_on_the_results": {"notes": ["The zone's boundary is listed only where a wave doubles the cell. The softest mode there has 60% of its kinetic energy on Ba, 28% on Sn and 12% on F. Ba moves furthest.", "The spectrum has no gap wider than 6 cm⁻¹.", "The forces are those of its calculated ferromagnetic order at 0 K.", "The remaining notes are on the crystal's structure and ground state.", "The magnetic order is undecided, since the lowest states are too close to rank with confidence."]}, "run_times": {"this_property": ["r²SCAN+U single point, 178 runs (spin-polarised): from 16 s (12 atoms, 144 k-points) to 94 s (24 atoms, 72 k-points) on 16 vCPUs, summing to 1.9 h.", "PBEsol+U single point (12 atoms, 48 k-points, spin-polarised): 13 s on 4 vCPUs (Intel Xeon).", "PBEsol+U single point (12 atoms, 210 k-points, spin-polarised): 15 s on 16 vCPUs (AMD EPYC).", "PBEsol+U relaxation (12 atoms, 48 k-points, spin-polarised, 8 steps): 13 s on 16 vCPUs (AMD EPYC).", "PBEsol+U single point with band energies, 3 runs (12 atoms, 210 k-points, spin-polarised): from 14 s (bands at 15 k-points) to 28 s (bands at 186 k-points) on 16 vCPUs, summing to 60 s.", "PBEsol+U DFPT permittivity and Born charges with their ground state (12 atoms, 120 k-points, further k-points of its own for the field's response, spin-polarised): 74 s on 16 vCPUs (AMD EPYC).", "phonopy, phonon spectrum and thermal properties from given force constants (12 atoms): 16 s on 4 vCPUs (Intel Xeon).", "phonopy, phonon density of states from given force constants (12 atoms): 6 s on 4 vCPUs (Intel Xeon).", "phonopy, phonon dispersion from given force constants (12 atoms): 2 s on 4 vCPUs (Intel Xeon).", "Together these used 31 vCPU-hours."]}}